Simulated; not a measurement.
{"formula": "ZrSnTe", "space_group": "P4/nmm", "property": "electron–phonon coupling and superconductivity", "method": {"name": "Harmonic phonons and their coupling to the electrons by linear response in PBEsol, with spin–orbit coupling, and then the isotropic Eliashberg equations, with an assumed μ* of 0.13, the conventional value (arXiv:cond-mat/9604124), which we take at the phonons' root mean square energy", "program": "dft", "known_error": "In our tests on 11 heavy superconductors it gave 0.4 to 3.4 times the measured transition temperatures, and typically 0.8 times."}, "notes": ["The mesh of phonons stands for a supercell 11 Å wide. The electrons' smearing of 0.4 eV, with which the phonons were calculated, can hide a weak charge-density wave. For the sums over the Fermi surface, the phonons and their coupling were interpolated onto a much denser mesh.", "A transition temperature of zero means that none was found down to 0.1 K.", "It's in PBEsol since we don't run r²SCAN's linear response with spin–orbit coupling."], "caution": "Some of these results are doubtful; see the notes after them.", "values": {"electron_phonon_coupling_lambda": 0.14, "lambda_by_the_element_that_moves": {"Zr": 0.05, "Sn": 0.04, "Te": 0.05}, "three_lowest_branches_share_of_lambda_percent": 18, "most_strongly_coupled_share_of_the_zone_that_gives_half_of_lambda_percent": 35, "superconducting_temperature_K": 0.0, "superconducting_temperature_at_other_mu_star_K": {"0.10": 0, "0.16": 0}, "superconducting_temperature_anisotropic_K": 0.0, "sommerfeld_coefficient_with_phonon_enhancement_mJ_per_K2_per_mol_of_formula_units": 1.7, "states_of_both_spins_at_fermi_level_per_eV_per_atom": 0.22, "plasma_energy_eV": 2.1, "root_mean_square_fermi_speed_1e6_m_per_s": 0.43, "coupling_weighted_logarithmic_mean_phonon_energy_meV": 15, "coupling_weighted_root_mean_square_phonon_energy_meV": 17, "lambda_times_mean_square_phonon_energy_meV2": 41, "phonon_energy_below_which_half_of_lambda_lies_meV": 16, "highest_phonon_energy_meV": 27}, "structure": {"origin_choice": 2, "cell": {"a": 4.095, "c": 8.785}, "sites": [["Zr", "2c", 0.25, 0.25, 0.2635], ["Sn", "2a", 0.75, 0.25, 0], ["Te", "2c", 0.25, 0.25, 0.6198]], "relaxed_in": "r²SCAN", "starting_structure": "a calculated one from the Materials Project"}, "ground_state": {"method": "r²SCAN", "program": "dft", "energy_above_hull_meV_per_atom": 0, "magnetic_order": "none"}, "notes_on_the_results": {"notes": ["The values aren't for the structure given, but for the one to which it relaxes again in PBEsol without spin–orbit coupling, where its volume is 3.7% smaller.", "With an eighth of the points on the mesh for the Fermi surface, λ comes out 1% higher. The density of states on the mesh for the Fermi surface is 3% above the converged one, so λ is probably about as much too high. The figure that is given for the states at the Fermi level is the converged one, and not the mesh's. The phonons' own mesh wasn't refined. At q = (0, 0, 0.5), q = (0.5, 0, 0.5) and q = (0.5, 0.5, 0.5) in the reciprocal axes of the cell that is given, where a distortion would double the primitive cell, the phonons are merely interpolated, so an instability there could be missed."]}, "run_times": {"this_property": ["PBEsol single point, 2 runs (6 atoms): 4 s (64 k-points) and 9 s (576 k-points) on 4 vCPUs (Intel Xeon 6975P-C).", "PBEsol relaxation, 2 runs (6 atoms): 7 s (294 k-points, 4 steps) and 9 s (128 k-points, 6 steps) on 4 vCPUs.", "PBEsol+SOC DFPT electron–phonon coupling with its ground state, Boltzmann resistivity and Eliashberg equations (6 atoms, 216 k-points, 8-point q-mesh, 4,096-point fine k- and q-mesh): 60 min on 60 vCPUs (Intel Xeon).", "Together these used 60 vCPU-hours."]}}